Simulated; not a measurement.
{"formula": "ZnPuCl6", "space_group": "P-31m", "property": "relaxed structure and formation energy", "method": {"name": "r²SCAN+rVV10", "program": "dft", "known_error": "On compounds of Pa to Cm in our tests, with or without rVV10, it missed over 50 measured formation enthalpies by 0.07 to 0.08 eV per atom and 147 volumes by 2.2% on average."}, "notes": ["A learned potential took the relaxation's first steps, and DFT finished it. No distortion of lower symmetry was looked for, except any that an order of spins or orbitals brings, so the crystal may be unstable against one.", "The values with spin–orbit coupling rest on a further run, with no atom moved and the spins started along c. All the others leave it out. With Pa to Cm we haven't tested the coupling's effect on the formation energy against measurement, and it can differ much between functionals and between programs.", "The hull is built from a list of measured and predicted phases of these elements, in the same method. Most of those were relaxed by a learned potential and then loosely by DFT, which in a few left the potential's cell as it was.", "In our tests the cohesive energies of Th to Cm missed by up to 1 eV per atom.", "The density takes Pu's mass number as 244.", "Our list of phases has no other structure of this formula, so none was compared.", "A partly filled 5f shell has several states in r²SCAN, and a calculation can end in one that is up to 0.1 eV per atom above the lowest, with another gap and another ranking of the magnetic orders.", "The moments on plutonium are the spins alone, without the orbital moment, which opposes the spin and is usually as large or larger. The real moments on plutonium, and their order, may be quite different, or they may vanish.", "Plutonium has no stable isotope, so this crystal is radioactive.", "r²SCAN+rVV10 can choose the wrong magnetic order, or give one to a crystal that really has none."], "caution": "Some of these results are doubtful; see the notes after them.", "structure": {"cell": {"a": 6.216, "c": 6.454}, "sites": [["Zn", "1a", 0, 0, 0], ["Pu", "1b", 0, 0, 0.5], ["Cl", "6k", 0.3144, 0, 0.2327]], "relaxed_in": "r²SCAN+rVV10", "before_relaxation": {"source": "a calculated one from the Alexandria database", "space_group": "C2/m", "cell": {"a": 7.371, "b": 11.71, "c": 6.462, "beta": 97.91}, "sites": [["Zn", "2a", 0, 0, 0], ["Pu", "2c", 0, 0, 0.5], ["Cl", "4i", 0.2711, 0, 0.8053], ["Cl", "8j", 0.136, 0.1464, 0.2586]]}}, "values": {"formation_energy_eV_per_atom": -1.799, "energy_above_hull_meV_per_atom": 79, "cohesive_energy_eV_per_atom": 3.46, "band_gap_eV": 1.11, "gap_is_direct": false, "least_direct_gap_eV": 1.18, "density_g_per_cm3": 4.01, "volume_Å3_per_atom": 27.0, "magnetic_order": "ferromagnetic", "kind_of_order_is_decided_in_this_method": false, "net_moment_μB_per_formula_unit": 4.0, "formation_energy_with_spin_orbit_eV_per_atom": -1.815, "band_gap_with_spin_orbit_eV": 1.2, "dimensions_of_bonding": 1, "is_polar": false, "nearest_neighbours_Å": {"Zn–Cl": 2.46, "Pu–Cl": 2.61}, "neighbours": {"Zn": "6 Cl at 2.46 Å [ZnCl₆ octahedron, angles 87 to 93°]", "Pu": "6 Cl at 2.61 Å [PuCl₆ octahedron, angles 81 to 99°]", "Cl": "1 Zn at 2.46 Å and 1 Pu at 2.61 Å"}, "shortest_distances_of_other_pairs_Å": {"Zn–Pu": 3.23}, "lowest_mixture_of_other_formulas": [{"formula": "PuCl4", "space_group": "C2/c", "share_of_atoms": 0.625, "formation_energy_eV_per_atom": -2.151, "structure_is_by_analogy": true}, {"formula": "ZnCl2", "space_group": "P4_2/nmc", "share_of_atoms": 0.375, "formation_energy_eV_per_atom": -1.424, "structure_is_from": "the Materials Project"}], "energy_above_that_mixture_meV_per_atom": 79}, "notes_on_the_results": {"notes": ["The lowest orders that were compared lie within 1 meV per magnetic atom of each other, so in this method the crystal would order only below about 10 K, if at all, unless other pairs of spins couple more strongly.", "The crystal's relaxation began in space group C2/m with 8 atoms in the primitive cell, and ended within 0.03 Å of the higher symmetry of space group P-31m.", "Through its 6 Cl, Zn shares faces with 2 Pu. Through its 6 Cl, Pu shares faces with 2 Zn.", "The strongest bonds, judged by their lengths, form chains, and the shortest contact between those is Cl–Cl at 3.70 Å.", "The formation energy is relative to hcp Zn, distorted δ-Pu (not its usual form, antiferromagnetic in r²SCAN+rVV10, unlike the real metal) and Cl₂ molecules.", "The magnetic order is undecided, since the lowest states are too close to rank with confidence.", "The band gap is indirect, from Γ to A. Both edges of the gap belong to the majority spin. The least direct gap within one spin lies at Γ. r²SCAN puts the filled 5f levels of plutonium too high and the empty ones too low, so the real gap may be much wider than r²SCAN's, as it was by 1.5 to 2 eV in our tests of three dioxides."]}, "run_times": {"relaxation_and_ground_state": ["The learned potential PET-OMat, first guess at the structure, which DFT may not use (8 atoms): 15 s on 4 vCPUs (Intel Xeon).", "r²SCAN+rVV10 single point, 6 runs (spin-polarised): from 34 s (8 atoms, 48 k-points, light settings) to 78 s (16 atoms, 24 k-points, light settings) on 4 vCPUs (Intel Xeon), summing to 5.2 min.", "r²SCAN+rVV10 single point, 8 runs (spin-polarised, light settings): from 10 s (8 atoms, 120 k-points) to 49 s (16 atoms, 90 k-points) on 16 vCPUs, summing to 3.3 min.", "r²SCAN+rVV10 relaxation, 7 runs (spin-polarised): from 38 s (8 atoms, 45 k-points, 2 steps) to 4.7 min (16 atoms, 24 k-points, 12 steps) on 16 vCPUs, summing to 12 min.", "r²SCAN+rVV10 single point with band energies, 2 runs (8 atoms, 6×6×6 k-mesh, spin-polarised): 16 s (bands at 91 k-points) and 37 s (bands at 25 k-points) on 16 vCPUs.", "r²SCAN+rVV10 single point with band energies (8 atoms, 36 k-points, bands at 17 k-points, spin-polarised): 56 s on 4 vCPUs (Intel Xeon).", "r²SCAN+rVV10+SOC single point with band energies (8 atoms, 36 k-points, bands at 17 k-points): 75 s on 16 vCPUs (Intel Xeon).", "Together these used 5.1 vCPU-hours."]}}